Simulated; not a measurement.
{"formula": "K3LaSm2S6", "space_group": "C2/m", "property": "effective masses", "method": {"name": "r²SCAN+rVV10 without spin–orbit coupling or phonons, as the bare bands' conductivity masses, averaged over each edge's carriers at 300 K", "program": "Our DFT code and BoltzTraP2 26.3.1", "known_error": "We have no test with 4f electrons in the core, and in our tests against HSE06 with spin–orbit coupling, r²SCAN's mean masses were 8% off for the electrons of 12 semiconductors and 13% off for the holes of nine, which were mostly too light."}, "notes": ["A carrier's mass is the harmonic mean over directions.", "The distance to the next band is the least at one k-point, among the states within 0.1 eV of the edge.", "Real 4f levels, which are left out, can lie within the gap, and then take the place of a band edge.", "Coordinates of k are in the reciprocal axes of the conventional cell.", "The remaining notes are on the crystal's structure and ground state.", "Sm is calculated as trivalent, with its 4f electrons held in the core, so their moment and levels are left out. Its PAW file is pslibrary's, regenerated with an added f projector that was set by agreement with VASP.", "Sm's empty 4f level may really lie below the conduction band, and narrow the gap.", "The gap in r²SCAN+rVV10 is usually too narrow, unless a real 4f level lies inside it."], "caution": "Some of these results are doubtful; see the notes after them.", "structure": {"cell": {"a": 7.212, "b": 12.493, "c": 7.66, "beta": 108.3}, "sites": [["K", "2a", 0, 0, 0], ["K", "4g", 0, 0.3341, 0], ["La", "2d", 0, 0.5, 0.5], ["Sm", "4h", 0, 0.1668, 0.5], ["S", "4i", 0.2291, 0, 0.7095], ["S", "8j", 0.2402, 0.3297, 0.7095]], "relaxed_in": "r²SCAN+rVV10", "starting_structure": "a calculated one from the Alexandria database"}, "values": {"electron_mass_mₑ": 0.6, "electron_masses_by_direction_mₑ": {"along b": 0.56, "at 3° from a": 0.57, "at 3° from the normal to the ab plane": 0.71}, "electron_density_of_states_mass_mₑ": 1.4, "effective_density_of_conduction_states_at_300_K_per_cm3": 4.2e+19, "conduction_bottom_at": "zone-boundary point k = (0, 1, 0)", "distance_to_the_next_conduction_band_eV": 0.4, "hole_mass_mₑ": 1.1, "hole_masses_by_direction_mₑ": {"along a": 0.81, "along b": 0.81, "normal to the ab plane": 3.6}, "hole_density_of_states_mass_mₑ": 1.9, "effective_density_of_valence_states_at_300_K_per_cm3": 6.6e+19, "valence_top_at": "Γ", "distance_to_the_next_valence_band_eV": 0.0}, "ground_state": {"method": "r²SCAN+rVV10", "program": "our DFT code", "energy_above_hull_meV_per_atom": 2, "magnetic_order_without_4f_moments": "none"}, "notes_on_the_results": {"notes": ["Two bands meet at the valence top, to within 5 meV.", "A check of the slopes at some points suggests that the interpolation makes the holes about 8% too heavy."]}, "run_times": {"this_property": ["Our DFT code, r²SCAN+rVV10 single point with band energies, 6 runs (12 atoms, 30 k-points): from 7 s (bands at 55 k-points) to 44 s (bands at 320 k-points) on 16 vCPUs (Intel Xeon), summing to 1.8 min.", "BoltzTraP2, band interpolation and Boltzmann transport (12 atoms, 9 bands, 707 irreducible k-points): 25 s on 4 vCPUs (AMD EPYC).", "Together these used 30 vCPU-minutes."]}}